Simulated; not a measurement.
{"material": "amorphous Zr₆₃Hf₃₂La₅ oxide", "nominal_atomic_percent": {"Hf": 10.76, "La": 1.68, "O": 66.39, "Zr": 21.18}, "how_its_cells_were_made": "The learned potential PET-MAD-S 1.6 cooled 6 melts of about 100 atoms (starting temperature 4200 to 4400 K) at 92 to 290 K/ps, with its pressure corrected to DFT's, to 45% of their starting temperature, and then to 300 K in a few ps. VASP, in r²SCAN+rVV10 without spin, then relaxed each glass's atoms and volume at 0 K. Springs kept the hot anions from pairing. So fast a quench leaves more disorder than a real glass has, and the composition may really crystallise or unmix.", "cell": "Number 5 of 6. One cell's values scatter about the glass's.", "atoms_in_the_cell": {"Hf": 11, "La": 2, "O": 67, "Zr": 21}, "structure": {"method": "A learned potential's quench, last relaxed in r²SCAN+rVV10 by our DFT code.", "cubic_cell_side_angstrom": 10.846, "positions_angstrom": {"Hf": [[4.63, 2.59, 1.52], [7.46, 10.04, 6.69], [2.27, 1.82, 10.18], [9.77, 10.48, 4.05], [7.89, 8.1, 3.26], [4.3, 4.63, 9.56], [0.29, 5.97, 3.85], [8.49, 10.75, 1.0], [10.46, 8.11, 6.35], [5.04, 8.65, 5.12], [9.48, 6.09, 1.03]], "La": [[6.64, 1.86, 4.28], [5.83, 5.65, 2.96]], "O": [[7.18, 5.48, 7.32], [4.0, 6.43, 1.68], [4.13, 0.55, 9.43], [6.5, 3.31, 2.14], [4.81, 9.53, 0.78], [7.57, 6.48, 4.36], [5.27, 6.32, 10.15], [5.5, 3.56, 8.1], [1.23, 7.34, 5.17], [4.75, 2.42, 5.82], [6.88, 0.93, 0.07], [6.08, 10.43, 5.28], [3.6, 8.51, 6.68], [8.77, 1.91, 1.51], [7.54, 9.22, 0.19], [6.36, 4.29, 4.9], [0.77, 3.0, 9.12], [0.43, 4.1, 4.81], [7.84, 6.84, 9.37], [2.65, 5.96, 10.25], [0.89, 6.44, 1.54], [9.3, 9.44, 7.51], [3.19, 1.1, 1.03], [1.28, 8.37, 7.77], [5.52, 3.34, 10.63], [10.24, 7.87, 10.75], [3.16, 3.62, 0.25], [8.91, 8.87, 5.03], [4.01, 3.85, 2.9], [9.76, 4.12, 7.11], [8.59, 3.32, 4.72], [8.04, 10.19, 2.91], [3.0, 4.46, 6.0], [9.99, 7.02, 8.12], [8.61, 0.71, 5.37], [8.18, 4.83, 0.05], [1.98, 8.49, 10.28], [1.5, 2.18, 5.95], [9.54, 10.57, 10.11], [10.63, 1.51, 3.81], [1.54, 3.43, 2.32], [8.71, 2.87, 9.42], [10.04, 7.61, 2.77], [4.39, 5.93, 7.79], [10.44, 10.22, 2.02], [3.26, 0.25, 6.99], [6.48, 8.19, 6.5], [0.5, 9.97, 5.26], [1.45, 0.29, 9.16], [10.18, 1.35, 7.35], [1.58, 5.69, 7.73], [2.21, 5.48, 3.62], [2.52, 8.88, 1.88], [10.5, 5.4, 10.07], [4.53, 6.51, 5.16], [7.75, 6.8, 1.75], [9.95, 4.68, 2.39], [2.71, 1.34, 3.71], [4.5, 8.66, 9.18], [0.45, 1.84, 0.41], [3.12, 2.98, 8.5], [5.87, 8.25, 3.34], [5.3, 0.96, 2.57], [6.45, 0.6, 7.88], [3.52, 9.8, 4.28], [9.86, 6.37, 5.44], [6.98, 9.16, 8.64]], "Zr": [[5.88, 10.27, 10.0], [3.83, 7.78, 0.19], [10.06, 2.4, 5.67], [4.76, 1.65, 7.69], [8.88, 8.64, 9.35], [0.64, 8.59, 1.42], [10.59, 2.66, 2.12], [8.25, 5.11, 5.62], [0.94, 6.88, 9.32], [2.76, 9.67, 8.43], [2.36, 3.38, 4.25], [1.44, 3.71, 7.41], [8.92, 5.02, 8.86], [7.47, 2.99, 0.3], [2.8, 6.71, 6.27], [3.78, 10.5, 2.35], [10.22, 1.47, 9.26], [2.22, 0.23, 5.27], [5.06, 4.5, 6.34], [2.47, 5.15, 1.55], [6.1, 7.17, 8.37]]}}, "density": {"method": "The volume that VASP's r²SCAN+rVV10 gave after the learned potential's quench.", "known_error": "It was 4% from the measured density (root mean square) in 45 oxide glasses and dense films.", "g_per_cm3": 6.81}, "thermal_conductivity": {"method": "Calculated by the harmonic theory of Allen and Feldman, in r²SCAN+rVV10 without spin, by our plane-wave PAW DFT code. That relaxed the cell's atoms again at its volume, to 0.003 eV/Å, and found its force constants by perturbation theory, at 500 eV and Γ. They were interpolated to 4×4×4 wavevectors, with the long-ranged forces of the Born charges. A mode's diffusivity sums its couplings to the others by the heat flux, and we gave that sum's delta function a Gaussian's standard deviation of 1.1 meV, which is four spacings of the lower half of the modes. The modes have Bose–Einstein statistics, and the structure is frozen at every temperature. Anharmonicity, the long free paths of sound waves, any electrons' heat and a film's interfaces are left out.", "known_error": "It usually reads low, and it failed its check on films. For about 55 bulk oxide glasses at room temperature, it gave a median 0.8 of the measured value, and 0.65 to 1.1 for eight in ten. About a quarter of those were measured as diffusivities, which we multiplied by our own heat capacities. For 19 oxide and nitride films the median was 0.8 too, but that range was 0.5 to 1.6, and it predicted the changes between one laboratory's films no better than assuming none. In–Zn and In–Ga–Zn oxides read 0.45 to 0.75, and no oxide of Hf or Zr could be checked. Other temperatures are nearly unchecked, and the cold values can be much lower still, as Si₃N₄'s was at 100 K.", "cautions": ["Some of these results are doubtful; see the notes after them."], "at_300_k_w_per_m_k": 0.939, "along_x_y_and_z_at_300_k_w_per_m_k": [0.955, 0.953, 0.908], "by_temperature_w_per_m_k": {"100 K": 0.456, "150 K": 0.641, "200 K": 0.777, "250 K": 0.872, "300 K": 0.939, "400 K": 1.02, "500 K": 1.06, "600 K": 1.09}, "notes_on_the_results": {"cautions": ["In this cell, some interpolated modes away from Γ are imaginary, and are left out."]}}, "dielectric_response": {"method": "Perturbation theory in r²SCAN+rVV10 by our DFT code, on a shifted 2×2×2 mesh, with the ions' part from the harmonic modes at Γ. One soft mode can dominate that part in a cell.", "known_error": "These weren't themselves checked against measurements. In 356 oxide cells both constants were a median 2% above those of a method in VASP, whose static constant erred by about 25% against measured oxides. That one was 1.6 to 1.8 times too high for five of nine films with much La or Zr, and only 0.4 to 0.6 of the four highest measured constants, those of Nb₂O₅, SrTa₂O₆, LaLuO₃ and a bismuth borate.", "electronic_dielectric_constant": 4.56, "static_dielectric_constant": 26.3, "mean_born_charges_e": {"Hf": 4.96, "La": 4.45, "O": -2.55, "Zr": 5.11}}, "notes_on_the_results": {"remarks": ["1 of the 6 melts showed Bragg peaks at first, and ended amorphous only when cooled again, faster."]}, "run_times": ["r²SCAN+rVV10 relaxation, perturbation theory with a field and Allen–Feldman sums in our DFT code (101 atoms): 592 s on 16 vCPUs (AMD EPYC)."]}